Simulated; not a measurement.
{"formula": "ZnV2O6", "space_group": "C2/m", "property": "point defect", "of": {"defect": "Si on V's site"}, "method": {"name": "HSE06 supercell at one k-point, with the atoms held where r²SCAN left them after a search in PBEsol, and corrected for its size", "program": "VASP 6.6.1, with our DFT code for the band gap and the permittivities, and pydefect 0.10.1 for the correction", "known_error": "Only two deep acceptors' levels were checked, which were 0.06 and 0.13 eV deeper than measured."}, "notes": ["Charges from +3 to −1 were calculated, in a supercell of 72 atoms whose images lie 9.6 Å apart. There, at one mean-value k-point, away from Γ, VASP relaxed 14 defect structures with PBEsol, and then, with r²SCAN, the best at each charge that the defect held. A relaxation stops, often at its first step in the second functional, once it is predicted to gain under 4 meV more in the first or 8 meV in the second, and that gain is counted. One that runs out of steps may have up to 50 meV left. The size correction (after Kumagai and Oba) uses a static permittivity of 10 to 27 by axis.", "This Si has no valence electron left to give once the defect's charge is −1, so at +1 the further holes are on the host's atoms, some of which may have formed a new bond. Only the nearest neighbours are listed, so longer bonds may be left out.", "The remaining notes are on the crystal's structure and ground state.", "A measured crystal that otherwise matches it is reported with a distortion to a lower symmetry, which the calculated one lacks.", "In our tests on thirteen oxides of pentavalent V, the gap in r²SCAN was from 13% narrower than the measured one to 30% wider, and more often wider."], "caution": "Some of these results are doubtful; see the notes after them.", "values": {"host_band_gap_eV": 3.82, "stable_charges": [2, 1, 0, -1], "transition_levels": [{"charges": "+2/+1", "above_valence_band_eV": 1.27, "below_conduction_band_eV": 2.55}, {"charges": "+1/0", "above_valence_band_eV": 1.29, "below_conduction_band_eV": 2.52}, {"charges": "0/-1", "above_valence_band_eV": 1.35, "below_conduction_band_eV": 2.47}]}, "structure": {"cell": {"a": 9.265, "b": 3.477, "c": 6.633, "beta": 110.34}, "sites": [["Zn", "2a", 0, 0, 0], ["V", "4i", 0.1958, 0, 0.6607], ["O", "4i", 0.0379, 0, 0.7276], ["O", "4i", 0.3059, 0, 0.4325], ["O", "4i", 0.3458, 0, 0.8888]], "relaxed_in": "r²SCAN", "starting_structure": "a measured one from the Crystallography Open Database"}, "ground_state": {"method": "r²SCAN", "program": "our DFT code", "energy_above_hull_meV_per_atom": 4, "magnetic_order": "none"}, "notes_on_the_results": {"notes": ["VASP then ran HSE06 on four of the defect's structures and on the perfect cell, with the atoms held. Those are the states that were stable in r²SCAN or might become so, and the hybrid hasn't tested any other charge. The valence-band top is the perfect cell's highest level, moved by r²SCAN's step from its k-point to the true top, and the gap of 3.8 eV is HSE06's by our DFT code.", "As the Fermi level rises through the gap, the defect's charge goes from +2 to +1, then 0, then −1. (+2/+1) lies 1.27 eV above the valence-band top and 2.55 eV below the conduction-band bottom. (+1/0) lies 1.29 eV above the valence-band top and 2.52 eV below the conduction-band bottom. (0/−1) lies 1.35 eV above the valence-band top and 2.47 eV below the conduction-band bottom.", "Counting from the valence-band top, the study from r²SCAN's energies, in the same gap, has (+2/0) at 1.09 eV; (0/−1) at 1.28 eV.", "At a charge of −1, it has 5 O at 1.65 to 1.88 Å, where V had 4 O at 1.66 to 1.84 Å. At a charge of 0, with one unpaired electron and 80% of the atoms' spin on one O, it has 5 O at 1.62 to 1.78 Å, where V had 4 O at 1.66 to 1.84 Å. At a charge of +1, it has 6 O at 1.71 to 1.81 Å, where V had 4 O at 1.66 to 1.84 Å, and lies 0.6 Å off the site. At a charge of +2, with one unpaired electron and 93% of the atoms' spin on two O, it has 6 O at 1.70 to 1.90 Å, where V had 4 O at 1.66 to 1.84 Å, and lies 0.8 Å off the site, and one O atom has moved 0.8 Å towards the defect's site.", "At a charge of 0, HSE06 leaves a force of 1.0 eV/Å, net of any in the perfect cell, on an atom, so that state might gain up to some tenths of an eV by relaxing.", "The charges +1 and 0 are stable by 0.03 eV at most, which is within this method's error, so they may not all be stable. In such a compound of V, HSE06's gap may be too wide as well as too narrow, and the levels' depths err with it.", "The remaining notes are on the crystal's structure and ground state.", "The crystal's relaxation began in space group C2 with 9 atoms in the primitive cell, and ended within 0.03 Å of the higher symmetry of space group C2/m."]}, "run_times": {"this_property": ["Our DFT code, r²SCAN single point (9 atoms, 108 k-points): 6 s on 4 vCPUs (AMD EPYC).", "Our DFT code, HSE06 single point with band energies (9 atoms, 108 k-points, bands at 5 k-points): 45 s on 16 vCPUs (AMD EPYC).", "Our DFT code, r²SCAN single point with band energies (9 atoms, 240 k-points, bands at 4 k-points): 20 s on 4 vCPUs (Intel Xeon).", "Our DFT code, r²SCAN DFPT Γ-point phonons, permittivity and Born charges with their ground state (9 atoms, 144 k-points, further k-points of its own for the field's response): 17 s on 16 vCPUs (AMD EPYC).", "pydefect, finite-size charge corrections, 18 runs: 2 to 3 s each on 4 vCPUs, summing to 42 s.", "Its runs, timed or not, include those on the perfect crystal, and the semilocal search for the defect's structures."]}}